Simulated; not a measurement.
{"formula": "SrIrIn3", "space_group": "Imma", "property": "plasma frequency and Fermi velocity", "method": {"name": "r²SCAN", "program": "The DFT code and BoltzTraP2 26.3.1", "known_error": "In our tests on 28 metals, its plasma frequencies missed the measured ones by 13% in the median and were mostly too high, most of all in the magnets Fe and FeSn, at 1.7 and 2.6 times the measured."}, "notes": ["BoltzTraP2 interpolated the bands from 320 irreducible k-points. The sums over the Fermi surface are at 300 K, without spin–orbit coupling. The plasma frequency is Drude's, unscreened. All electrons are taken to have one mean free path λ, which isn't calculated. Correlations that make electrons heavier are left out."], "values": {"plasma_frequency_eV": 2.07, "rms_fermi_velocity_1e5_m_per_s": 3.87, "resistivity_times_mean_free_path_1e-16_ohm_m2": 47.2, "lowest_plasma_frequency_eV": 1.96, "highest_plasma_frequency_eV": 2.29, "resistivity_times_mean_free_path_along_best_axis_1e-16_ohm_m2": 38.4, "resistivity_times_mean_free_path_along_worst_axis_1e-16_ohm_m2": 55.0}, "structure": {"cell": {"a": 7.189, "b": 10.349, "c": 7.35}, "sites": [["Sr", "4e", 0, 0.25, 0.4222], ["Ir", "4a", 0, 0, 0], ["In", "4e", 0, 0.25, 0.9387], ["In", "8g", 0.25, 0.5317, 0.25]], "relaxed_in": "r²SCAN", "starting_structure": "a guess, made by putting other elements into a known structure and scaling its cell"}, "ground_state": {"method": "r²SCAN", "program": "dft", "energy_above_hull_meV_per_atom": 139, "magnetic_order": "none"}, "notes_on_the_results": {"notes": ["The plasma frequency is 2.29 eV along b, 1.96 along a and 1.96 along c, with a root mean square of 2.07. On their own k-mesh, these sums have 0.30 states per eV and atom at the Fermi level.", "The resistivity times λ is 38.4 × 10⁻¹⁶ Ω m² along b, 51.7 along a and 55.0 along c, with a harmonic mean of 47.2.", "The remaining notes are on the crystal's structure and ground state.", "Another structure of this formula, one from Alexandria in space group Pnma, lies 120 meV per atom below the crystal."]}, "run_times": {"this_property": ["r²SCAN single point with band energies, 5 runs (10 atoms, 192 k-points): from 15 s (bands at 58 k-points) to 35 s (bands at 320 k-points) on 16 vCPUs, summing to 1.9 min.", "BoltzTraP2, band interpolation and Boltzmann transport, 3 runs (10 atoms): from 3 s (4 bands, 58 irreducible k-points) to 3 s (5 bands, 320 irreducible k-points) on 4 vCPUs (Intel Xeon), summing to 9 s.", "Together these used 32 vCPU-minutes."]}}